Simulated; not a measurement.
{"formula": "V2FeNiIr2Al2", "space_group": "P-4m2", "property": "plasma frequency and Fermi velocity", "method": {"name": "r²SCAN", "program": "The DFT code and BoltzTraP2 26.3.1", "known_error": "In our tests on 28 metals, its plasma frequencies missed the measured ones by 13% in the median and were mostly too high, most of all in the magnets Fe and FeSn, at 1.7 and 2.6 times the measured."}, "notes": ["BoltzTraP2 interpolated the bands from 105 irreducible k-points. The sums over the Fermi surface are at 300 K, without spin–orbit coupling. The plasma frequency is Drude's, unscreened. All electrons are taken to have one mean free path λ, which isn't calculated. Correlations that make electrons heavier are left out.", "These are the figures of the magnetic order that is given, and can change much with that order.", "The remaining notes are on the crystal's structure and ground state.", "r²SCAN puts the magnetic metals Cr, Fe and Co too low in energy beside many of their compounds, so one that has been made can seem unstable, most of all where that element is among its competing phases.", "r²SCAN can give a metal moments that are too large, or that the real one lacks, and can choose the wrong order."], "caution": "The crystal's structure or ground state is in some doubt; see the notes after the results.", "structure": {"cell": {"a": 4.155, "c": 6.032}, "sites": [["V", "2g", 0, 0.5, 0.2406], ["Fe", "1a", 0, 0, 0], ["Ni", "1c", 0.5, 0.5, 0.5], ["Ir", "1b", 0.5, 0.5, 0], ["Ir", "1d", 0, 0, 0.5], ["Al", "2g", 0, 0.5, 0.7451]], "relaxed_in": "r²SCAN", "starting_structure": "a calculated one from the Open Quantum Materials Database"}, "values": {"plasma_frequency_eV": 2.65, "rms_fermi_velocity_1e5_m_per_s": 2.23, "resistivity_times_mean_free_path_1e-16_ohm_m2": 17.5, "lowest_plasma_frequency_eV": 2.35, "highest_plasma_frequency_eV": 3.15, "resistivity_times_mean_free_path_along_best_axis_1e-16_ohm_m2": 12.4, "resistivity_times_mean_free_path_along_worst_axis_1e-16_ohm_m2": 22.0, "spin_polarisation_of_current_percent": 3}, "ground_state": {"method": "r²SCAN", "program": "dft", "energy_above_hull_meV_per_atom": 72, "magnetic_order": "ferrimagnetic"}, "notes_on_the_results": {"notes": ["The plasma frequency is 2.35 eV in the ab plane and 3.15 along c, with a root mean square of 2.65.", "The resistivity times λ is 22.0 × 10⁻¹⁶ Ω m² in the ab plane and 12.4 along c, with a harmonic mean of 17.5.", "The mean plasma frequency is 1.90 eV for the majority spin and 1.84 eV for the minority spin, which add in squares. In these sums the two spins have 0.38 and 0.32 states per eV and atom, with root-mean-square velocities of 2.17 and 2.30 × 10⁵ m/s. With one relaxation time, the current's spin polarisation is 3%, in favour of the majority spin.", "The remaining notes are on the crystal's structure and ground state.", "In its magnetic order, a distortion shifts atoms by up to 0.01 Å, which is averaged out in the structure that is given."]}, "run_times": {"this_property": ["r²SCAN single point with band energies, 3 runs (16 atoms, 400 k-points, spin-polarised): from 45 s (bands at 48 k-points) to 73 s (bands at 105 k-points) on 16 vCPUs, summing to 2.9 min.", "BoltzTraP2, band interpolation and Boltzmann transport, 2 runs (16 atoms): 7 s (20 bands, 48 irreducible k-points) and 7 s (21 bands, 105 irreducible k-points) on 4 vCPUs (AMD EPYC).", "Together these used 47 vCPU-minutes."]}}